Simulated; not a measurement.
{"material": "amorphous C₈₄H₁₁Si₅ at 2.723 g/cm³", "nominal_atomic_percent": {"C": 84.0, "H": 11.0, "Si": 5.0}, "how_its_cells_were_made": "Learned potentials (NEPs) cooled 6 melts of about 108 atoms (starting temperature 4000 K) at 35 to 560 K/ps, at the stated density. Of several coolings of each, the amorphous one of lowest energy was annealed by the learned potential PET-MAD. The amorphous ones were 6 from NEP89. VASP, in r²SCAN+rVV10 without spin, then relaxed each glass's atoms at 0 K. Springs hindered gas molecules from forming while it was hot. The density is an input. So fast a quench leaves far more dangling bonds than a real film has, and the composition may really crystallise or unmix.", "cell": "Number 3 of 6. One cell's values scatter about the glass's.", "atoms_in_the_cell": {"C": 91, "H": 12, "Si": 5}, "structure": {"method": "A learned potential's quench, last relaxed in r²SCAN+rVV10 by our DFT code.", "cubic_cell_side_angstrom": 9.124, "positions_angstrom": {"C": [[3.37, 8.05, 7.63], [2.98, 7.24, 4.35], [0.09, 4.56, 1.67], [4.67, 6.35, 6.44], [5.53, 5.12, 6.23], [6.95, 6.18, 8.09], [4.57, 8.7, 3.14], [8.5, 9.09, 4.43], [3.45, 3.24, 0.61], [4.11, 6.29, 1.29], [0.59, 0.77, 8.73], [6.1, 1.75, 3.01], [2.53, 1.77, 8.05], [4.92, 0.96, 6.85], [8.94, 2.52, 4.67], [3.41, 4.49, 3.09], [4.8, 6.55, 9.08], [6.03, 1.9, 0.51], [1.03, 3.39, 4.74], [3.77, 4.8, 4.45], [3.58, 7.74, 3.13], [1.04, 0.85, 6.26], [6.98, 2.81, 3.08], [6.82, 7.18, 7.19], [5.46, 8.91, 4.2], [7.98, 3.39, 8.99], [2.02, 0.88, 9.1], [3.62, 4.06, 7.47], [1.32, 3.88, 6.1], [0.14, 0.9, 7.4], [5.62, 4.19, 0.04], [4.1, 5.08, 1.9], [2.04, 1.49, 1.37], [6.04, 1.03, 4.19], [2.08, 7.61, 0.78], [8.1, 3.06, 7.55], [2.66, 2.68, 1.62], [7.12, 7.34, 1.41], [7.89, 1.52, 7.32], [5.54, 7.6, 6.55], [0.1, 7.27, 7.21], [4.45, 4.1, 0.91], [3.57, 1.2, 5.94], [7.54, 7.71, 2.66], [0.28, 3.9, 7.19], [4.34, 3.55, 5.1], [1.22, 0.96, 2.43], [3.56, 2.22, 4.8], [3.39, 2.85, 8.35], [4.79, 3.88, 6.53], [7.57, 8.6, 5.52], [2.79, 8.63, 9.01], [0.36, 1.08, 4.79], [3.34, 7.47, 1.67], [7.98, 7.78, 6.7], [8.29, 8.87, 3.07], [0.93, 4.2, 8.5], [3.88, 6.5, 7.78], [6.54, 6.67, 4.69], [7.49, 4.56, 4.52], [7.74, 3.13, 4.32], [3.0, 5.3, 7.83], [1.14, 7.11, 6.26], [7.79, 4.89, 2.05], [4.56, 0.36, 1.92], [6.55, 5.35, 5.32], [6.51, 8.32, 0.52], [0.9, 5.83, 1.69], [5.45, 1.41, 1.79], [4.03, 8.61, 0.85], [7.32, 6.66, 3.61], [5.16, 8.06, 9.07], [7.23, 5.93, 1.02], [7.74, 5.35, 3.43], [7.08, 3.62, 2.01], [1.86, 5.22, 8.68], [6.71, 3.25, 0.65], [9.1, 3.96, 0.35], [1.43, 1.3, 3.74], [4.8, 8.59, 7.52], [3.62, 6.08, 5.18], [9.1, 0.4, 2.03], [0.12, 6.76, 8.56], [1.32, 6.39, 0.33], [8.06, 6.19, 8.91], [6.12, 7.97, 5.19], [6.0, 5.62, 9.05], [2.21, 2.54, 4.09], [2.34, 1.4, 6.73], [2.75, 3.28, 2.9], [8.8, 0.6, 0.67]], "H": [[8.87, 4.85, 7.01], [0.47, 3.83, 2.38], [7.31, 3.57, 6.99], [6.31, 9.02, 1.33], [2.16, 3.28, 6.47], [1.82, 5.65, 2.24], [0.86, 4.25, 4.09], [1.98, 6.88, 4.07], [4.09, 1.79, 3.96], [5.28, 3.4, 4.55], [1.34, 8.14, 1.36], [0.37, 6.6, 2.26]], "Si": [[7.25, 0.71, 8.96], [2.02, 5.58, 6.15], [6.66, 1.11, 5.96], [2.42, 8.44, 5.94], [5.17, 2.51, 7.96]]}}, "density": {"method": "It's an input.", "g_per_cm3": 2.72}, "pressure": {"method": "The static pressure at that density, in r²SCAN+rVV10 by our DFT code.", "known_error": "It was within 1.5 GPa of VASP's in 19 films. It depends on the quench, and isn't a prediction of a deposited film's stress.", "caution": "Some of these results are doubtful; see the notes after them.", "gpa": 10.5, "notes_on_the_results": {"caution": ["At this density the quenched network is strongly compressed, so the values below aren't those of a film that is free of stress."]}}, "thermal_conductivity": {"method": "Calculated by the harmonic theory of Allen and Feldman, in r²SCAN+rVV10 without spin, by our plane-wave PAW DFT code. That relaxed the cell's atoms again at its volume, to 0.003 eV/Å, and found its force constants by perturbation theory, at 500 eV and the k-point (¼, ¼, ¼). They were interpolated to 4×4×4 wavevectors. The long-ranged forces of the Born charges are left out in this cell, where the filled and empty levels at that k-point, which may be a defect's, lie within 0.5 eV, and the levels there are smeared by 0.05 eV. A mode's diffusivity sums its couplings to the others by the heat flux, and we gave that sum's delta function a Gaussian's standard deviation of 2.7 meV, which is four spacings of the lower half of the modes. The modes have Bose–Einstein statistics, and the structure is frozen at every temperature. Anharmonicity, the long free paths of sound waves, any electrons' heat and a film's interfaces are left out.", "known_error": "It failed its check, and can read far too low. For 17 films of silicon nitride, silicon and carbon at room temperature, it gave a median 0.7 of the measured value, and 0.4 to 1.0 for eight in ten. It told them apart no better than one constant does. Hydrogenated silicon came out at a third of the measured value, and a bulk diamond-like carbon at under a tenth. Three carbon films read 0.8 to 1.5 at room temperature, and 0.4 to 0.9 at 100 K.", "cautions": ["Some of these results are doubtful; see the notes after them."], "at_300_k_w_per_m_k": 1.67, "along_x_y_and_z_at_300_k_w_per_m_k": [1.48, 1.63, 1.89], "by_temperature_w_per_m_k": {"100 K": 0.42, "150 K": 0.765, "200 K": 1.1, "250 K": 1.41, "300 K": 1.67, "400 K": 2.06, "500 K": 2.32, "600 K": 2.49}, "notes_on_the_results": {"cautions": ["In this cell, halving or doubling the Gaussian changes the value at 100 K by 29%."]}}, "run_times": ["r²SCAN+rVV10 relaxation, perturbation theory and Allen–Feldman sums in our DFT code (108 atoms): 290 s on 16 vCPUs (AMD EPYC)."]}